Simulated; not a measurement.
{"formula": "InCrSe2", "space_group": "R-3m", "property": "relaxed structure and formation energy", "method": {"name": "r²SCAN", "program": "dft", "known_error": "On magnetic metals in our tests, it missed measured formation enthalpies by 0.08 eV per atom and volumes by 2% on average. Its competing phases and elements may have used any of our builds. Put on one zero, their energies agreed within 0.13 meV per atom in nine of ten, but about one magnetic run in fifty ended in another state."}, "notes": ["A learned potential took the relaxation's first steps, and DFT finished it. No distortion of lower symmetry was looked for, except any that an order of spins or orbitals brings, so the crystal may be unstable against one.", "The hull is built from a list of measured and predicted phases of these elements, in the same method. Most of those were relaxed by a learned potential and then loosely by DFT, which in a few left the potential's cell as it was.", "In our tests the cohesive energies of 22 transition metals missed by 0.4 eV per atom on average, and a compound carries its elements' errors in proportion.", "The states at the Fermi level are averaged over about 0.1 eV.", "Our list of phases has no other structure of this formula, so none was compared.", "Without a U, r²SCAN can turn an insulating sulfide or selenide with moments into a metal, as r²SCAN did GaV₄S₈ in our tests, though most such metals had no gap in HSE06 either.", "r²SCAN can give a metal moments that are too large, or that the real one lacks, and can choose the wrong order."], "caution": "Some of these results are doubtful; see the notes after them.", "values": {"formation_energy_eV_per_atom": -0.584, "energy_above_hull_meV_per_atom": 126, "cohesive_energy_eV_per_atom": 3.32, "band_gap_eV": 0.0, "states_at_fermi_level_per_eV_per_atom": 0.27, "unenhanced_sommerfeld_coefficient_mJ_per_K2_per_mol_of_atoms": 0.64, "density_g_per_cm3": 5.69, "volume_Å3_per_atom": 23.69, "magnetic_order": "antiferromagnetic", "kind_of_order_is_decided_in_this_method": false, "net_moment_μB_per_formula_unit": 0.0, "dimensions_of_bonding": 3, "is_polar": false, "nearest_neighbours_Å": {"Cr–Se": 2.49, "In–Se": 2.97}, "neighbours": {"In": "2 Se at 2.97 Å (180° apart) and 6 In at 3.52 Å", "Cr": "6 Se at 2.49 Å [CrSe₆ octahedron]", "Se": "3 Cr at 2.49 Å and 1 In at 2.97 Å"}, "shortest_distances_of_other_pairs_Å": {"Cr–Cr": 3.52}, "lowest_mixture_of_other_formulas": [{"formula": "Cr3Se4", "space_group": "C2/m", "share_of_atoms": 0.583, "formation_energy_eV_per_atom": -0.826, "structure_is_from": "the Materials Project"}, {"formula": "InSe", "space_group": "P6_3/mmc", "share_of_atoms": 0.333, "formation_energy_eV_per_atom": -0.682, "structure_is_from": "the Materials Project"}, {"formula": "In", "share_of_atoms": 0.083}], "energy_above_that_mixture_meV_per_atom": 126}, "structure": {"cell": {"a": 3.517, "c": 26.532}, "sites": [["In", "3a", 0, 0, 0], ["Cr", "3b", 0, 0, 0.5], ["Se", "6c", 0, 0, 0.112]], "relaxed_in": "r²SCAN", "before_relaxation": {"source": "a calculated one from the Alexandria database", "space_group": "R-3m", "cell": {"a": 3.533, "c": 27.041}, "sites": [["In", "3a", 0, 0, 0], ["Cr", "3b", 0, 0, 0.5], ["Se", "6c", 0, 0, 0.1133]]}}, "notes_on_the_results": {"notes": ["Through its 6 Se, Cr shares edges with 6 Cr. That count leaves out In.", "The formation energy is relative to tetragonal In, antiferromagnetic bcc Cr and trigonal Se.", "The magnetic order is undecided, since the lowest states are too close to rank with confidence.", "In its magnetic order, a distortion strains the crystal by up to 1.3% and shifts atoms by up to 0.06 Å, which is averaged out in the structure that is given. Before that averaging, Cr has 6 Se at 2.48 to 2.51 Å.", "Its electrons could fill whole bands, but these overlap the next by at least 0.96 eV."]}, "run_times": {"relaxation_and_ground_state": ["The learned potential PET-OMat, first guess at the structure, which DFT may not use (4 atoms): 7 s on 4 vCPUs (AMD EPYC).", "r²SCAN single point, 6 runs: from 7 s (4 atoms, 432 k-points, light settings) to 25 s (4 atoms, 1,600 k-points, spin-polarised, light settings) on 4 vCPUs (Intel Xeon), summing to 84 s.", "r²SCAN single point, 7 runs (spin-polarised): from 9 s (8 atoms, 216 k-points, light settings) to 78 s (16 atoms, 784 k-points) on 16 vCPUs (Intel Xeon), summing to 3.7 min.", "r²SCAN relaxation, 4 runs (spin-polarised): from 5 s (4 atoms, 512 k-points, 6 steps) to 50 s (16 atoms, 135 k-points, 6 steps) on 16 vCPUs, summing to 94 s.", "r²SCAN single point with band energies (16 atoms, 784 k-points, bands at 168 k-points, spin-polarised): 2.1 min on 16 vCPUs (Intel Xeon).", "Together these used 2.1 vCPU-hours."]}}